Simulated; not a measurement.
{"material": "P-3m1 Ca(OH)₂(0001) on monolayer MoTe₂", "what": "A dielectric film's permittivity, and the inverse capacitance of its ideal interface, calculated in r²SCAN+rVV10", "check_against_measurements": "The interface capacitance from this method failed its check against measurements, so it is only an ideal, abrupt interface's and shouldn't be taken for a real device's. On six measured capacitors it did worse than guessing, being about 60 m²/F too low for two of amorphous Al₂O₃, for which sapphire stood in, and from 7 too low to 9 too high for the others. The permittivities were far better than guessing, but also missed the bars that were set beforehand: the static one through a few crystals with soft modes, and the electronic one narrowly.", "cell": {"method": "Both lattices are from r²SCAN+rVV10 in VASP, and the channel is strained to fit the film. This is the pair's smallest fit, whose faces needn't be those that would grow. The learned potential PET-MAD, with D3's dispersion, relaxed 32 placings and chose the endings and how the two lie, on a thicker channel that was then cut to one layer. r²SCAN+rVV10 in our DFT code then relaxed the stack to 0.01 eV/Å, within any symmetry that it nearly had, and with the channel's furthest plane of atoms held where that potential left it. The DFT runs have no spin. It wasn't searched for unstable modes, and nothing tests whether the two would react.", "film": {"bulk_lattice_lengths_A": [3.573, 3.573, 4.729], "atoms": 25, "thickness_between_outer_atoms_A": 23.2, "plane_at_the_interface_before_relaxing": "1 H"}, "channel": {"bulk_lattice_lengths_A": [3.546, 3.546, 14.239], "atoms": 3, "thickness_between_outer_atoms_A": 3.6, "plane_at_the_interface_before_relaxing": "1 Te", "strain_in_the_plane": "+0.8% and +0.8%"}, "shortest_distance_across": "3.11 Å, from the channel's Te to the film's H"}, "definitions": "The permittivity is along the film's normal. For a film of thickness t, 1/C per area is t/(ε ε₀) plus this one interface's inverse capacitance, and a capacitor's other interface adds its own. t counts from where the film would begin if all its atoms had the density of its middle, and each Å by which that plane is moved into the film adds 11.29/ε m²/F. A negative value only means that the film acts thinner than t. The added oxide thickness is the same quantity in Å of SiO₂. The channel's quantum capacitance is left out, and is a further term in series, which can be far larger. Here t counts from 2.04 Å above the channel's highest atom. Our DFT code's own output counts t from the input's dielectric_boundary, midway between the two sides, so it prints another value.", "with_relaxed_ions": {"method": "r²SCAN+rVV10, on 9×9 k-points with 0.026 eV of Fermi–Dirac smearing. A charged sheet over the film draws in 3×10¹² electrons per cm², and the values come from a straight line through the potential's change in the film. The ions relax in its field, at 0 K, with the film free along its normal and in shear but clamped in its plane. Constant forces cancel those that the first relaxation left.", "program": "Our DFT code (PAW, 500 eV)", "known_error": "The permittivity was a median of 4% from measurements at room temperature, on 39 crystals, but four of the five measured above 30 came out 18 to 110% too high. The inverse capacitance failed its check, and in trials on about 40 stacks a thicker film, a tighter relaxation or an electrode's finer k-mesh moved it by up to 0.8 m²/F, but for one that then fell into another structure.", "errors_from_the_lines_bend_and_any_leak_alone": {"permittivity": 0.003, "inverse_capacitance_m2_per_F": 0.02}, "static_permittivity": 4.3, "inverse_interface_capacitance_m2_per_F": 6.8, "added_oxide_thickness_A": 2.4}, "with_frozen_ions": {"method": "r²SCAN+rVV10, on 9×9 k-points with 0.026 eV of Fermi–Dirac smearing. A charged sheet over the film draws in 3×10¹² electrons per cm², and the values come from a straight line through the potential's change in the film. The ions are frozen.", "program": "Our DFT code (PAW, 500 eV)", "known_error": "The permittivity was 5% too high on average, against 36 measured crystals. This inverse capacitance wasn't compared with measurements. A k-mesh twice as fine moved it by up to 0.3 m²/F on ten electrodes. VASP repeated it within 0.5 on five of the six stacks that had a value in both codes.", "errors_from_the_lines_bend_and_any_leak_alone": {"permittivity": 0.0004, "inverse_capacitance_m2_per_F": 0.01}, "electronic_permittivity": 2.49, "inverse_interface_capacitance_m2_per_F": 7.7, "added_oxide_thickness_A": 2.6}, "bulk_crystal": {"method": "The dielectric response of the film's bulk crystal in r²SCAN+rVV10, along the film's normal, at 0 K and in a fixed cell", "program": "our DFT code", "known_error": "Against measurements, the electronic value was 5% too high on average (41 crystals). The static one was a median of 5% off (43), but up to 60% too high where a mode is soft, and over three times too high in rutile.", "warnings": ["Some of these results are doubtful; see the notes after them."], "pressure_at_this_lattice_GPa": 0.1, "static_permittivity": 4.34, "electronic_permittivity": 2.49, "notes_on_the_results": {"warnings": ["The static dielectric tensor may be off by 0.2% because a polar mode is soft. Rerun with .accuracy('high') and without any SCF tolerance, then compare the two tensors."]}}, "structure": {"about": "As relaxed above. The first 25 atoms are the film's.", "cell_in_the_plane_A": [[3.573, 0.0], [-1.786, 3.094]], "symbols": "H O Ca O H H O Ca O H H O Ca O H H O Ca O H H O Ca O H Te Mo Te", "positions_A": "1.78 1.03 35.12; 1.78 1.03 34.16; -1.79 3.09 33.03; 0.00 2.06 31.89; 0.00 2.06 30.92; 1.78 1.03 30.37; 1.78 1.03 29.41; 0.00 0.00 28.26; 0.00 2.06 27.12; 0.00 2.06 26.16; 1.78 1.03 25.61; 1.78 1.03 24.65; 0.00 0.00 23.51; 0.00 2.06 22.36; 0.00 2.06 21.40; 1.78 1.03 20.85; 1.78 1.03 19.89; 0.00 0.00 18.75; 0.00 2.06 17.61; 0.00 2.06 16.64; 1.78 1.03 16.10; 1.78 1.03 15.13; 1.78 3.09 13.99; 0.00 2.06 12.86; 0.00 2.06 11.90; 1.78 1.03 6.00; 0.00 2.06 7.78; 1.78 1.03 9.57"}, "run_times": ["structure search with the learned potential PET-MAD and D3 (31 atoms): 73 s on 16 vCPUs (Intel Xeon).", "r²SCAN+rVV10 relaxation of the stack in our DFT code (28 atoms): 29 s on 16 vCPUs (AMD EPYC).", "r²SCAN+rVV10 gating of the stack with frozen ions in our DFT code (28 atoms): 51 s on 16 vCPUs (AMD EPYC).", "r²SCAN+rVV10 gating of the stack with relaxed ions in our DFT code (28 atoms): 110 s on 16 vCPUs (AMD EPYC).", "r²SCAN+rVV10 dielectric response of the bulk crystal in our DFT code (5 atoms): 19 s on 16 vCPUs (AMD EPYC)."]}